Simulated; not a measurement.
{"formula": "Li3Zn2SbO6", "space_group": "C2/m", "property": "point defect", "of": {"defect": "W on Sb's site"}, "method": {"name": "r²SCAN supercell at one k-point, searched from several starting structures in PBEsol, relaxed in VASP, given its energies by single points in our DFT code, corrected for its size, and set against HSE06's band edges", "program": "VASP 6.6.1 for the supercells' structures, with our DFT code for their energies, our DFT code for the band edges and the permittivity, and pydefect 0.10.1 for the correction", "known_error": "Twenty donors' levels were 0.15 eV from measured ones on average, but the seven deeper than 0.1 eV were 0.4 off and the worst 1.4; formation energies were 0.5 eV off for Schottky and Frenkel pairs, nearly all in halides, and a like calculation of neutral oxygen vacancies was 0.8 eV off. All those tests but the oxygen vacancies' had VASP's energies for the supercells, and not our DFT code's. The cells weren't relaxed again in our DFT code, which would usually change the energies only slightly. A capture's relaxation and emission peak are more sensitive to that."}, "notes": ["Charges from +1 to −1 were calculated, in a supercell of 96 atoms whose images lie 10.4 Å apart. There, at one mean-value k-point, away from Γ, VASP relaxed eleven defect structures with PBEsol, and then, with r²SCAN, the best at each charge that the defect held. A relaxation stops, often at its first step in the second functional, once it is predicted to gain under 4 meV more in the first or 8 meV in the second, and that gain is counted. One that runs out of steps may have up to 50 meV left. The size correction (after Kumagai and Oba) uses a static permittivity of 14 to 25 by axis.", "Where W has a partly filled d or f shell, its levels are less sure, since r²SCAN misplaces such a shell.", "Spin–orbit coupling is left out, though it is strong in the 5d shell of W, so any level or spin that involves that shell is less sure.", "The remaining notes are on the crystal's structure and ground state.", "The gap in r²SCAN is typically 20 to 30% too narrow, by our tests."], "caution": "Some of these results are doubtful; see the notes after them.", "values": {"host_band_gap_eV": 4.55, "stable_charges": [1, 0, -1], "transition_levels": [{"charges": "+1/0", "above_valence_band_eV": 3.64, "below_conduction_band_eV": 0.91}, {"charges": "0/-1", "above_valence_band_eV": 4.31, "below_conduction_band_eV": 0.24}], "formation_energy_with_fermi_level_at_valence_band_top_eV": {"+1": -1.6, "0": 2.04, "-1": 6.35}, "formation_energy_with_fermi_level_in_mid_gap_eV": 0.67, "growth_for_these_energies": {"favours_the_defect": "most", "chemical_potentials_from_elements_at_0_K_eV": {"W": -3.17, "Sb": 0.0}, "in_equilibrium_with": ["the phases into which the crystal would decompose, in its place", "solid Li₃SbO₄ from the Materials Project", "solid LiSbO₂ from the Materials Project", "solid Li₄WO₅ (structure by analogy)"]}, "unpaired_electrons": {"+1": 0, "0": 1, "-1": 2}, "capture_of_a_carrier": {"charge_before": 0, "captures": "hole", "zero_phonon_line_eV": 3.64, "relaxation_energy_eV": 1.13, "mean_phonon_energy_meV": 74, "huang_rhys_factor": 15.4, "classical_barrier_to_nonradiative_capture_eV": 1.39, "emission_peak_if_radiative_eV": 2.51, "emission_width_at_300_K_eV": 0.72}}, "structure": {"cell": {"a": 5.246, "b": 9.035, "c": 5.181, "beta": 110.21}, "sites": [["Li", "2a", 0, 0, 0], ["Li", "4g", 0, 0.329, 0], ["Zn", "4h", 0, 0.1664, 0.5], ["Sb", "2d", 0, 0.5, 0.5], ["O", "4i", 0.263, 0, 0.7284], ["O", "8j", 0.235, 0.3425, 0.7356]], "relaxed_in": "r²SCAN", "starting_structure": "a calculated one from the Materials Project"}, "ground_state": {"method": "r²SCAN", "program": "our DFT code", "energy_above_hull_meV_per_atom": 13, "magnetic_order": "none"}, "notes_on_the_results": {"notes": ["Aligned by the mean electrostatic potential, HSE06's valence-band top lies 0.94 eV below r²SCAN's, and its conduction-band bottom 0.28 eV above r²SCAN's, whose gap is 3.33 eV with the supercell's settings. These values leave out spin–orbit coupling, which hardly changes the ground state's gap. Unless it is said below, a deep level stays put while those edges move, so its depth changes by that edge's shift.", "The formation energies and levels are from single points in our DFT code with r²SCAN, at the same k-point, on the structures that VASP relaxed: the perfect cell's and the defect's at charges of +1, 0 and −1. The elements' energies are our DFT code's too, as the chemical potentials are. The structures, the spins, the orbitals that decide which states count and the relaxation that follows a capture are VASP's. So are r²SCAN's own gap and band edges above, and the energy by which the perfect crystal traps a carrier, which therefore compares only roughly with the energies here.", "At a charge of +1, it has 6 O at 1.94 Å, where Sb had 6 O at 2.00 Å. At a charge of 0, with one unpaired electron and 80% of the atoms' spin on one W, it has 6 O at 1.92 to 2.03 Å, where Sb had 6 O at 2.00 Å. At a charge of −1, with two unpaired electrons and 87% of the atoms' spin on one W, it has 6 O at 2.03 to 2.11 Å, where Sb had 6 O at 2.00 Å.", "These energies put the crystal 13 meV per atom above its competing phases of other formulas, which is within the functional's error, so it is taken as level with them, which narrows the chemical potentials' range or fixes them.", "At a charge of 0 the defect can capture a hole from the valence-band top, which frees 3.64 eV. The atoms then move, by 1.4 amu^½ Å in mass-weighted distance, and give 1.13 eV to phonons, so the emission peaks at 2.51 eV. Of that relaxation, 0.46 eV is the correction for the cell's size, mostly for the ions' polarisation beyond it. The motion and its forces are only those within the cell. By the forces that set off that motion, the phonons' mean energy is 74 meV, and so the Huang–Rhys factor is 15. That makes the band 0.68 eV wide at half its height in the cold, and 0.72 eV at 300 K. The two states' parabolas cross 1.4 eV up, which is the classical barrier to capture without light. Any error in HSE06's gap passes into these energies. Stiff modes rule the phonons' mean energy, so the Huang–Rhys factor is a lower bound. This isn't the light of a transition within W's own d or f shells, which wasn't calculated. The hole is taken from its band's edge, though by this method it first traps itself in this crystal, by 0.65 eV, which would lower the zero-phonon line by as much. In our tests in GaN, this method's emission peaks were 0.15 to 0.9 eV too low.", "O₂ is taken as no richer than at 1000 K and 1 bar, and all else is at 0 K. With the Fermi level less than 1.60 eV above the valence-band top its energy is below zero, so it would form until it had pushed the Fermi level back.", "The level (0/−1) lies inside r²SCAN's own conduction band, and would leave the gap if it moved with that edge to HSE06's. By this method, the last electron at a charge of −1 is bound hardly more deeply, if at all, than one that traps itself in the perfect crystal, which gains perhaps 0.17 eV with its self-interaction avoided. So it may belong or pass to the host, and that charge may not be stable. Each charge's spin was chosen at a k-point that splits degenerate levels, and in PBEsol unless another came close there, so a higher one may be the true one. Only the nearest neighbours are listed, so longer bonds may be left out. HSE06 often makes so wide a gap too narrow, by a few tenths of an eV or, in the widest, by over 2 eV, so levels may lie further from one edge or both than is given, and one just inside the true gap may be missed. The edges' error also passes into the formation energies of charged states, and of those with a shallow or localised carrier."]}, "run_times": {"this_property": ["Our DFT code, r²SCAN single point (12 atoms, 100 k-points): 9 s on 4 vCPUs (AMD EPYC).", "Our DFT code, HSE06 single point with band energies (12 atoms, 40 k-points, bands at 2 k-points): 23 s on 16 vCPUs (AMD EPYC).", "Our DFT code, r²SCAN single point with band energies (12 atoms, 180 k-points, bands at 4 k-points): 12 s on 4 vCPUs (AMD EPYC).", "Our DFT code, r²SCAN DFPT Γ-point phonons, permittivity and Born charges with their ground state (12 atoms, 100 k-points, further k-points of its own for the field's response): 21 s on 16 vCPUs (AMD EPYC).", "pydefect, finite-size charge corrections, 13 runs: 2 to 4 s each on 4 vCPUs (AMD EPYC), summing to 39 s.", "Our DFT code, r²SCAN single point, 4 runs (96 atoms, 1 k-point): from 79 s (charged cell) to 2.4 min (spin-polarised, charged cell) on 4 vCPUs (Intel Xeon), summing to 7.3 min.", "Its runs, timed or not, include those on the perfect crystal, and any on an element, but not those behind its hull of competing phases."]}}